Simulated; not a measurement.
{"formula": "Ca2ZnO3", "space_group": "Cmc2_1", "property": "lattice thermal conductivity", "of": {"temperature_K": 300}, "method": {"name": "the phonons' Boltzmann equation with three-phonon, four-phonon and isotope scattering, and wave-like tunnelling between branches, on forces from r²SCAN", "program": "The DFT code, phono3py 4.13 and FourPhonon 1.3, with our own scripts for the force constants", "known_error": "In our test of r²SCAN near 300 K on 44 crystals that are bonded in three dimensions, it lay typically 13% above single crystals' measured values and 50% above polycrystals', and one in ten was off by a factor of 2."}, "notes": ["The crystal is taken as perfectly ordered, and any mixing of its elements on one kind of site, as in a solid solution, would usually lower the conductivity, and greatly if their masses differ widely.", "The conductivity is a mean over directions, for the perfect lattice as it is at 0 K, whether or not that survives to this temperature.", "The force constants were fitted to the forces in 118 randomly displaced supercells, with Born charges found by perturbation theory with r²SCAN.", "The strongest bonds set the cubic forces' share, which says little of a loosely held atom.", "The carriers' medians are weighted by the heat that each mode carries, and that of the free path needn't be the product of the other two. These medians follow whichever modes still carry the heat, so more scattering can raise them.", "The carriers' speed along a direction is only its part that way, and the figures that name no direction are of the mean.", "Branches are counted from the lowest at each wavevector.", "The phonons' mesh has 770 wavevectors, and a listed mode's share of the heat is that of all its equivalent wavevectors together. The modes nearest Γ also stand for the longer waves that the mesh misses, so their shares, and those of the lowest frequencies, depend on the mesh.", "Tunnelling between branches is in the conductivity, and is left out of the shares of the heat and of the medians.", "The grains' walls are taken to scatter every phonon. The values by axis within one grain have the bulk crystal's tunnelling.", "An element's sites are numbered in the order in which the structure lists them.", "Wavevectors q are in the reciprocal axes of the conventional cell.", "The remaining notes are on the crystal's structure and ground state.", "The gap in r²SCAN is typically 20 to 30% too narrow, by our tests."], "structure": {"cell": {"a": 11.246, "b": 6.483, "c": 4.83}, "sites": [["Ca", "8b", 0.1601, 0.1772, 0], ["Zn", "4a", 0, 0.3382, 0.4701], ["O", "4a", 0, 0.3683, 0.051], ["O", "8b", 0.1536, 0.1766, 0.5095]], "relaxed_in": "r²SCAN", "starting_structure": "a calculated one from the Alexandria database"}, "values": {"conductivity_W_per_m_K": 11, "conductivity_by_axis_W_per_m_K": {"a": 7.8, "b": 8.8, "c": 18}, "isotopically_pure_conductivity_W_per_m_K": 12, "conductivity_in_100_nm_grains_W_per_m_K": 7.4, "conductivity_by_axis_within_one_100_nm_grain_W_per_m_K": {"a": 5.0, "b": 5.5, "c": 12}, "frequency_below_which_heat_is_carried_in_100_nm_grains_cm-1": {"50%": 93, "90%": 223}, "percent_of_heat_by_the_lowest_three_branches_in_100_nm_grains": 61, "lattice_thermal_diffusivity_mm2_per_s": 4.9, "isochoric_heat_capacity_MJ_per_m3_K": 2.33, "heat_carriers": {"median_free_path_nm": 35, "median_speed_km_per_s": 3.4, "median_lifetime_ps": 9.5, "percent_of_heat_capacity_that_carries_half_the_heat": 1.9}, "heat_carriers_along_the_best_direction": {"median_speed_km_per_s": 3.0, "median_lifetime_ps": 11, "percent_of_heat_capacity_that_carries_half_the_heat": 1.4}, "heat_carriers_along_the_worst_direction": {"median_speed_km_per_s": 2.3, "median_lifetime_ps": 8.9, "percent_of_heat_capacity_that_carries_half_the_heat": 0.7}, "frequency_below_which_heat_is_carried_cm-1": {"50%": 74, "90%": 185}, "percent_of_heat_by_frequency_cm-1": {"0 to 25": 8, "25 to 50": 21, "50 to 75": 22, "75 to 100": 18, "100 to 125": 11, "125 to 150": 5, "150 to 175": 3, "175 to 200": 3, "200 to 225": 2, "225 to 250": 2, "over 250": 4}, "percent_of_heat_by_branch": {"1": 25, "2": 30, "3": 18, "4": 7, "5": 4, "6": 2, "7 to 36": 14}, "modes_that_carry_the_most_heat": [{"branch": 2, "at": "q = (0, 1/7, 0)", "equivalent_wavevectors": 2, "frequency_cm-1": 30, "speed_km_per_s": 4.0, "lifetime_ps": 120, "percent_of_heat": 2.4}, {"branch": 2, "at": "q = (1/5, 0, 0)", "equivalent_wavevectors": 2, "frequency_cm-1": 23, "speed_km_per_s": 3.8, "lifetime_ps": 170, "percent_of_heat": 2.3}, {"branch": 2, "at": "q = (1/5, 1/7, 0)", "equivalent_wavevectors": 4, "frequency_cm-1": 37, "speed_km_per_s": 3.9, "lifetime_ps": 76, "percent_of_heat": 2.2}, {"branch": 1, "at": "q = (0, 0, 1/11)", "equivalent_wavevectors": 2, "frequency_cm-1": 24, "speed_km_per_s": 3.8, "lifetime_ps": 140, "percent_of_heat": 2.1}, {"branch": 2, "at": "q = (0, 0, 1/11)", "equivalent_wavevectors": 2, "frequency_cm-1": 25, "speed_km_per_s": 3.9, "lifetime_ps": 130, "percent_of_heat": 2.0}, {"branch": 1, "at": "q = (1/5, 0, 1/11)", "equivalent_wavevectors": 4, "frequency_cm-1": 28, "speed_km_per_s": 3.7, "lifetime_ps": 73, "percent_of_heat": 1.8}, {"branch": 1, "at": "q = (1/5, 1/7, 1/11)", "equivalent_wavevectors": 8, "frequency_cm-1": 32, "speed_km_per_s": 3.4, "lifetime_ps": 38, "percent_of_heat": 1.4}, {"branch": 3, "at": "q = (0, 1/7, 0)", "equivalent_wavevectors": 2, "frequency_cm-1": 47, "speed_km_per_s": 6.3, "lifetime_ps": 27, "percent_of_heat": 1.4}], "heat_capacity_weighted_anharmonic_linewidth_percent_of_frequency": 2.1, "cubic_forces_at_classical_thermal_displacements_percent_of_harmonic": 20, "four_phonon_percent_of_heat_carrying_phonons_scattering": 5, "tunnelling_percent_of_conductivity": 3}, "ground_state": {"method": "r²SCAN", "program": "dft", "energy_above_hull_meV_per_atom": 100, "magnetic_order": "none"}, "notes_on_the_results": {"notes": ["The conductivity would be 6% higher without four-phonon scattering, and 7% lower in the relaxation-time approximation.", "Our own correction for the longest sound waves, which phono3py's mesh samples poorly, gives 10% of the conductivity.", "Tunnelling isn't calculated again for the mean values without four-phonon scattering, with one isotope of each element and in grains, but is held at 0.36 W/(m K).", "By the fitted force constants, the lowest optical mode at Γ is 127 cm⁻¹, with 47% of its kinetic energy on Zn, 36% on Ca and 17% on O; and the lowest mode of the waves that double the cell, at the zone-boundary point q = (1, 0, 0), is 45 cm⁻¹, with 59% of its kinetic energy on Ca, 29% on O (27% on O2) and 11% on Zn.", "A separate calculation of its harmonic spectrum, by frozen waves, found no imaginary mode at its own wavevectors."]}, "run_times": {"this_property": ["Drawing of randomly displaced supercells: 1 s on 4 vCPUs (Intel Xeon).", "r²SCAN single point, 94 runs: from 11 s (36 atoms, 6 k-points) to 41 s (48 atoms, 2×2×2 k-mesh) on 4 vCPUs (AMD EPYC), summing to 33 min.", "r²SCAN single point, 28 runs: from 9 s to 14 s (both of those: 60 atoms, 6 k-points) on 16 vCPUs (AMD EPYC), summing to 5.3 min.", "r²SCAN DFPT permittivity and Born charges with their ground state (12 atoms, 48 k-points, further k-points of its own for the field's response): 13 s on 16 vCPUs (AMD EPYC).", "phono3py and FourPhonon, phonon Boltzmann transport with three-phonon scattering and randomly sampled four-phonon processes, after a fit of force constants to given forces (12 atoms, 770 three-phonon q-points): 5.5 min on 16 vCPUs (AMD EPYC).", "Together these used 5.1 vCPU-hours."]}}